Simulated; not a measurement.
{"formula": "CrIr4Ga3", "space_group": "P4/mmm", "property": "relaxed structure and formation energy", "method": {"name": "r²SCAN", "program": "our DFT code", "known_error": "On magnetic metals in our tests, it missed measured formation enthalpies by 0.08 eV per atom and volumes by 2% on average. Its competing phases and elements may have used any of our builds. Put on one zero, their energies agreed within 0.13 meV per atom in nine of ten, but about one magnetic run in fifty ended in another state."}, "notes": ["The values with spin–orbit coupling rest on a further run, with no atom moved and the spins started along c. All the others leave it out. In our tests on six compounds, our DFT code and VASP differed by 0.01 eV per atom on average in the coupling's effect on the formation energy.", "The hull is built from a list of measured and predicted phases of these elements, in the same method. Most of those were relaxed by a learned potential and then loosely by DFT, which in a few left the potential's cell as it was.", "In our tests the cohesive energies of 22 transition metals missed by 0.4 eV per atom on average, and a compound carries its elements' errors in proportion.", "The states at the Fermi level are averaged over about 0.1 eV.", "A label such as Ga1 counts that element's sites, in the structure's order.", "The formation energy is relative to antiferromagnetic bcc Cr, fcc Ir and α-Ga.", "Our list of phases has no other structure of this formula, so none was compared.", "r²SCAN puts the magnetic metals Cr, Fe and Co too low in energy beside many of their compounds, so one that has been made can seem unstable, most of all where that element is among its competing phases. In our tests, the formation energies of CoSb, Co₂P, Zr₂Co, HfCo₂, FeGe, FeSi and Cr₃Si lay about 0.1 to 0.2 eV per atom above measured ones, but those of Pt's alloys with Cr or Fe (CrPt₃, FePt, FePt₃ and Fe₃Pt) lay about as far below.", "r²SCAN can give a metal moments that are too large, or that the real one lacks, and can choose the wrong order."], "structure": {"cell": {"a": 4.326, "c": 5.912}, "sites": [["Cr", "1a", 0, 0, 0], ["Ir", "4i", 0, 0.5, 0.2516], ["Ga", "1b", 0, 0, 0.5], ["Ga", "1c", 0.5, 0.5, 0], ["Ga", "1d", 0.5, 0.5, 0.5]], "relaxed_in": "r²SCAN", "before_relaxation": {"source": "a calculated one from the Alexandria database", "space_group": "Pmma", "cell": {"a": 8.778, "b": 5.837, "c": 4.437}, "sites": [["Cr", "2a", 0, 0, 0], ["Ir", "4h", 0, 0.2486, 0.5], ["Ir", "4k", 0.25, 0.2503, 0.0633], ["Ga", "2b", 0, 0.5, 0], ["Ga", "2e", 0.25, 0, 0.5628], ["Ga", "2f", 0.25, 0.5, 0.5543]]}}, "values": {"formation_energy_eV_per_atom": -0.402, "energy_above_hull_meV_per_atom": 8, "cohesive_energy_eV_per_atom": 5.46, "band_gap_eV": 0.0, "states_at_fermi_level_per_eV_per_atom": 0.26, "unenhanced_sommerfeld_coefficient_mJ_per_K2_per_mol_of_atoms": 0.61, "density_g_per_cm3": 15.46, "volume_Å3_per_atom": 13.83, "magnetic_order": "antiferromagnetic", "kind_of_order_is_decided_in_this_method": true, "net_moment_μB_per_formula_unit": 0.0, "formation_energy_with_spin_orbit_eV_per_atom": -0.379, "band_gap_with_spin_orbit_eV": 0.0, "states_at_fermi_level_with_spin_orbit_per_eV_per_atom": 0.23, "dimensions_of_bonding": 3, "is_polar": false, "nearest_neighbours_Å": {"Ir–Ga": 2.61, "Cr–Ir": 2.63}, "neighbours": {"Cr": "8 Ir at 2.63 Å and 6 Ga (2 at 2.96 and 4 at 3.06 Å)", "Ir": "6 Ga (4 at 2.61 and 2 at 2.63 Å), 2 Cr at 2.63 Å and 6 Ir (1 at 2.94, 1 at 2.97 and 4 at 3.06 Å)", "Ga1": "8 Ir at 2.61 Å, 2 Cr at 2.96 Å and 4 Ga at 3.06 Å", "Ga2": "8 Ir at 2.63 Å, 2 Ga at 2.96 Å and 4 Cr at 3.06 Å", "Ga3": "8 Ir at 2.61 Å and 6 Ga (2 at 2.96 and 4 at 3.06 Å)"}, "lowest_mixture_of_other_formulas": [{"formula": "Ir3Ga5", "space_group": "P-4n2", "share_of_atoms": 0.6, "formation_energy_eV_per_atom": -0.517, "structure_is_from": "the Materials Project"}, {"formula": "CrIr3", "space_group": "Pm-3m", "share_of_atoms": 0.3, "formation_energy_eV_per_atom": -0.249, "structure_is_from": "the Materials Project"}, {"formula": "CrIr", "space_group": "Pmma", "share_of_atoms": 0.1, "formation_energy_eV_per_atom": -0.249, "structure_is_by_analogy": true}], "energy_above_that_mixture_meV_per_atom": 8}, "notes_on_the_results": {"notes": ["DFT reaches this structure both by itself and after a learned potential has taken the relaxation's first steps. No distortion of lower symmetry was looked for, except any that an order of spins or orbitals brings, so the crystal may be unstable against one.", "The crystal's relaxation began in space group Pmma with 16 atoms in the primitive cell, and ended within 0.03 Å of the higher symmetry of space group P4/mmm.", "It has no gap, as the valence and conduction bands overlap, by at least 0.57 eV.", "With spin–orbit coupling it has no gap, as the valence and conduction bands overlap by at least 0.26 eV. Without it there is none, as they overlap by at least 0.57 eV. The two overlaps come from different k-points, so a change in them needn't all be the coupling's."]}, "run_times": {"relaxation_and_ground_state": ["The learned potential PET-OMat, first guess at the structure, which DFT may not use (16 atoms): 11 s on 4 vCPUs (AMD EPYC).", "Our DFT code, r²SCAN single point, 5 runs (16 atoms): from 19 s (144 k-points, light settings) to 42 s (54 k-points, spin-polarised) on 4 vCPUs (Intel Xeon), summing to 2.6 min.", "Our DFT code, r²SCAN single point, 44 runs (spin-polarised): from 5 s (16 atoms, 144 k-points, light settings) to 86 s (32 atoms, 192 k-points) on 16 vCPUs, summing to 16 min.", "Our DFT code, r²SCAN relaxation, 11 runs (spin-polarised): from 17 s (16 atoms, 72 k-points, 5 steps) to 6.0 min (32 atoms, 120 k-points, 8 steps) on 16 vCPUs, summing to 19 min.", "Our DFT code, r²SCAN single point with band energies, 3 runs (16 atoms, 384 k-points, spin-polarised): from 11 s (bands at 28 k-points) to 67 s (bands at 333 k-points) on 16 vCPUs, summing to 94 s.", "Our DFT code, r²SCAN single point with density of states (16 atoms, 147 k-points, 1,176-point k-mesh for the density of states, spin-polarised): 44 s on 16 vCPUs (AMD EPYC).", "Our DFT code, r²SCAN+SOC single point with density of states (16 atoms, 147 k-points, 1,176-point k-mesh for the density of states): 61 s on 16 vCPUs (AMD EPYC).", "Our DFT code, r²SCAN+SOC single point with band energies (16 atoms, 147 k-points, bands at 12 k-points): 39 s on 16 vCPUs (Intel Xeon).", "Together these used 10 vCPU-hours."]}}